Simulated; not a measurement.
{"material": "amorphous H₄₃Si₃₀N₁₇O₁₀ at 2.040 g/cm³", "nominal_atomic_percent": {"H": 43.0, "N": 17.0, "O": 10.0, "Si": 30.0}, "how_its_cells_were_made": "Learned potentials (NEPs) cooled 6 melts of about 142 atoms (starting temperature 3100 to 3500 K) at 6.7 to 7.7 K/ps, at the stated density. Of several coolings of each, the amorphous one of lowest energy was annealed by the learned potential PET-MAD. The amorphous ones were 6 from the NEP fitted to PBEsol. VASP, in r²SCAN+rVV10 without spin, then relaxed each glass's atoms at 0 K. Springs hindered gas molecules from forming while it was hot, and O from bonding to C or H. The density is an input. So fast a quench leaves far more dangling bonds than a real film has, and the composition may really crystallise or unmix.", "remarks": ["Some of these results are doubtful; see the notes after them."], "cell": "Number 4 of 5. One cell's values scatter about the glass's.", "atoms_in_the_cell": {"H": 61, "N": 25, "O": 14, "Si": 43}, "structure": {"method": "A learned potential's quench, last relaxed in r²SCAN+rVV10 by our DFT code.", "cubic_cell_side_angstrom": 11.448, "positions_angstrom": {"H": [[4.83, 8.0, 5.31], [10.68, 4.07, 10.99], [1.14, 0.5, 10.75], [5.24, 0.98, 10.05], [6.03, 9.3, 3.67], [10.61, 5.75, 1.94], [6.61, 0.82, 3.2], [0.05, 1.17, 8.66], [4.08, 6.83, 3.47], [1.74, 4.91, 6.28], [5.98, 7.27, 1.94], [11.07, 8.36, 1.22], [2.41, 7.89, 10.35], [3.96, 2.31, 8.74], [5.72, 10.85, 1.84], [0.88, 1.6, 1.26], [1.54, 11.11, 8.54], [5.24, 1.16, 1.35], [10.92, 2.89, 4.39], [11.35, 7.97, 3.6], [5.87, 6.06, 6.27], [10.4, 6.49, 11.15], [0.32, 9.6, 10.7], [11.28, 5.86, 7.35], [2.34, 2.72, 7.6], [8.23, 1.87, 1.73], [8.87, 6.15, 3.55], [11.18, 5.93, 4.92], [8.34, 5.04, 1.43], [2.08, 8.69, 0.5], [4.85, 3.58, 1.14], [5.15, 10.1, 9.06], [10.87, 3.12, 7.46], [10.43, 1.45, 2.59], [1.13, 6.62, 0.21], [6.77, 1.14, 5.48], [8.87, 7.37, 1.47], [3.28, 4.64, 3.0], [1.6, 6.19, 2.55], [8.3, 3.18, 7.83], [1.19, 3.53, 3.54], [9.07, 0.62, 9.4], [1.77, 9.1, 2.85], [8.5, 11.03, 2.41], [7.1, 4.73, 6.52], [4.19, 10.37, 10.65], [6.76, 5.4, 4.09], [8.97, 8.7, 3.5], [5.15, 1.66, 4.46], [3.6, 6.43, 5.93], [1.07, 4.09, 8.32], [7.99, 4.0, 10.71], [1.26, 3.03, 10.09], [7.47, 1.68, 9.49], [7.08, 9.12, 1.25], [6.48, 3.51, 2.69], [5.29, 5.07, 2.39], [3.84, 0.03, 7.99], [5.37, 2.65, 6.61], [6.66, 2.21, 0.15], [9.4, 3.74, 2.96]], "N": [[5.26, 10.39, 6.21], [2.98, 8.95, 7.96], [6.11, 8.22, 7.64], [7.3, 6.03, 9.17], [2.11, 10.28, 5.77], [7.21, 8.65, 10.03], [9.39, 9.84, 8.27], [8.19, 10.44, 5.28], [9.6, 7.5, 8.64], [3.52, 4.48, 10.18], [1.25, 0.41, 3.53], [2.21, 6.36, 8.24], [9.63, 0.82, 6.89], [3.26, 10.63, 10.34], [3.18, 1.97, 11.4], [3.64, 6.35, 0.89], [8.96, 1.42, 4.24], [7.11, 11.14, 7.71], [2.7, 11.11, 1.41], [9.27, 9.46, 11.11], [10.0, 8.19, 5.82], [0.87, 1.38, 6.12], [3.22, 3.28, 5.19], [3.29, 2.1, 2.68], [3.97, 10.96, 3.81]], "O": [[4.1, 4.61, 7.54], [11.08, 10.83, 1.4], [5.88, 5.39, 11.26], [4.15, 8.94, 1.98], [5.94, 3.69, 9.26], [10.84, 10.81, 5.02], [3.49, 0.95, 6.09], [1.33, 7.69, 5.71], [0.36, 9.0, 7.63], [1.82, 4.28, 0.8], [7.34, 7.85, 5.23], [9.47, 4.07, 5.7], [7.09, 11.18, 11.2], [4.65, 7.04, 9.67]], "Si": [[6.83, 3.9, 4.1], [1.71, 8.92, 6.72], [1.98, 5.88, 1.16], [9.44, 3.13, 4.32], [0.71, 5.51, 8.52], [2.91, 10.58, 8.67], [5.02, 2.93, 5.19], [6.36, 7.47, 9.14], [2.37, 3.41, 10.97], [4.36, 3.71, 8.86], [2.66, 3.44, 3.57], [11.32, 7.4, 4.96], [2.42, 2.16, 6.25], [0.9, 11.41, 5.12], [4.27, 2.25, 1.29], [5.86, 9.94, 7.8], [3.76, 10.91, 5.51], [7.58, 9.65, 11.42], [8.04, 0.93, 2.86], [8.78, 11.41, 8.12], [10.82, 9.56, 0.4], [10.24, 8.62, 7.46], [4.8, 6.43, 2.24], [8.62, 8.8, 4.93], [2.93, 5.53, 6.86], [8.47, 4.37, 6.93], [8.99, 5.89, 8.61], [6.85, 4.7, 10.13], [11.09, 1.67, 7.33], [2.84, 0.48, 2.91], [4.35, 5.77, 10.93], [5.06, 10.02, 2.84], [0.16, 0.71, 2.19], [9.44, 0.2, 5.3], [2.5, 0.38, 11.31], [6.6, 1.17, 10.55], [5.99, 7.5, 6.06], [2.99, 7.62, 9.04], [6.8, 11.23, 6.0], [8.92, 8.8, 9.55], [9.17, 6.06, 2.1], [10.57, 5.34, 10.23], [2.6, 9.4, 1.67]]}}, "density": {"method": "It's an input.", "g_per_cm3": 2.04}, "pressure": {"method": "The static pressure at that density, in r²SCAN+rVV10 by our DFT code.", "known_error": "It was within 1.5 GPa of VASP's in 19 films. It depends on the quench, and isn't a prediction of a deposited film's stress.", "gpa": 3.0}, "thermal_conductivity": {"method": "Calculated by the harmonic theory of Allen and Feldman, in r²SCAN+rVV10 without spin, by our plane-wave PAW DFT code. That relaxed the cell's atoms again at its volume, to 0.003 eV/Å, and found its force constants by perturbation theory, at 500 eV and the k-point (¼, ¼, ¼). They were interpolated to 4×4×4 wavevectors, with the long-ranged forces of the Born charges. A mode's diffusivity sums its couplings to the others by the heat flux, and we gave that sum's delta function a Gaussian's standard deviation of 1.7 meV, which is four spacings of the lower half of the modes. The modes have Bose–Einstein statistics, and the structure is frozen at every temperature. Anharmonicity, the long free paths of sound waves, any electrons' heat and a film's interfaces are left out.", "known_error": "It failed its check, and can read far too low. For 17 films of silicon nitride, silicon and carbon at room temperature, it gave a median 0.7 of the measured value, and 0.4 to 1.0 for eight in ten. It told them apart no better than one constant does. Hydrogenated silicon came out at a third of the measured value, and a bulk diamond-like carbon at under a tenth. Three carbon films read 0.8 to 1.5 at room temperature, and 0.4 to 0.9 at 100 K.", "at_300_k_w_per_m_k": 0.568, "along_x_y_and_z_at_300_k_w_per_m_k": [0.712, 0.506, 0.487], "by_temperature_w_per_m_k": {"100 K": 0.291, "150 K": 0.387, "200 K": 0.459, "250 K": 0.519, "300 K": 0.568, "400 K": 0.643, "500 K": 0.693, "600 K": 0.726}}, "dielectric_response": {"method": "Perturbation theory in r²SCAN+rVV10 by our DFT code, on a shifted 2×2×2 mesh, with the ions' part from the harmonic modes at Γ. One soft mode can dominate that part in a cell.", "known_error": "These weren't checked against measurements, and defect levels in a quenched cell's gap can inflate them. In 16 cells the electronic constant was a median 7% above that of a method in VASP, and the static one 11%.", "electronic_dielectric_constant": 3.41, "static_dielectric_constant": 6.01, "mean_born_charges_e": {"H": -0.4, "N": -2.29, "O": -1.94, "Si": 2.53}}, "notes_on_the_results": {"remarks": ["At this density 1 of the 6 melts ended with a large hole, or with no network that runs through the cell in all three directions, and is left out.", "The cells together hold free molecules, which a real film might lose: 1 H4Si."]}, "run_times": ["r²SCAN+rVV10 relaxation, perturbation theory with a field and Allen–Feldman sums in our DFT code (143 atoms): 1,562 s on 16 vCPUs (AMD EPYC)."]}